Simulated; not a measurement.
{"series": "Loss of X from Si(OH)2X2 as a radical, in the gas", "what_changes": "the ligand X", "about": "These values are gathered from the members' own records, and the series may have further members that aren't given here. A pair of members is compared in the methods that have both. The methods disagree on it if two put it in opposite orders, each by more than any stated margin, and it's otherwise too close to tell if one is within that margin. Signs are counted likewise. A percentage is null where the mean size is within the margin. Agreement between methods doesn't show that they're right.", "quantities": [{"quantity": "the reaction's enthalpy at 298 K, in kJ/mol", "methods_and_checks": ["Single points, in Gaussian bases, on PBE0-D3(BJ) structures, with shared vibrational and spin–orbit terms. CCSD(T) is in a triple-zeta basis, with MP2's correction to quadruple zeta. A member may never have been made. The check that follows covers only the members that are marked as within it. On 36 measured main-group bond enthalpies (nearly all to H, halogens or alkyls, and none of them to Ga or In), ωB97M-V is off by a mean of 10 kJ/mol (3.1%), and passes the marks that were set beforehand."], "members": [{"member": "SiMe2(OH)2 (X = Me)", "note": "It's within the check.", "ωB97M-V": 405.9, "PBE0-D3(BJ)": 383.5, "r²SCAN-D4": 366.8, "ωB97M(2)": 404.1, "CCSD(T)": 396.9}, {"member": "SiF2(OH)2 (X = F)", "note": "It's within the check.", "ωB97M-V": 685.1, "PBE0-D3(BJ)": 656.8, "r²SCAN-D4": 665.2, "ωB97M(2)": 679.6, "CCSD(T)": 688.3}, {"member": "SiCl2(OH)2 (X = Cl)", "note": "It's within the check.", "ωB97M-V": 487.4, "PBE0-D3(BJ)": 468.5, "r²SCAN-D4": 467.1, "ωB97M(2)": 481.4, "CCSD(T)": 476.8}, {"member": "Si(NMe2)2(OH)2 (X = NMe2, dimethylamido)", "ωB97M-V": 425.1, "PBE0-D3(BJ)": 396.1, "r²SCAN-D4": 379.4, "ωB97M(2)": 425.2, "CCSD(T)": 423.5}], "agreement": {"margin": 4.0, "all methods": {"on_each_member's_sign": {"agree": 4, "disagree": 0}, "on_each_pair's_order": {"agree": 6, "disagree": 0}}, "PBE0-D3(BJ) against ωB97M-V": {"on_each_member's_sign": {"agree": 4, "disagree": 0}, "on_each_pair's_order": {"agree": 6, "disagree": 0}, "mean_difference": -24.7, "mean_absolute_difference_as_percent_of_the_mean_size": 4.9, "mean_absolute_difference_in_changes_between_members_as_percent_of_their_mean_size": 4.0}, "r²SCAN-D4 against ωB97M-V": {"on_each_member's_sign": {"agree": 4, "disagree": 0}, "on_each_pair's_order": {"agree": 6, "disagree": 0}, "mean_difference": -31.2, "mean_absolute_difference_as_percent_of_the_mean_size": 6.2, "mean_absolute_difference_in_changes_between_members_as_percent_of_their_mean_size": 10.7}, "ωB97M(2) against ωB97M-V": {"on_each_member's_sign": {"agree": 4, "disagree": 0}, "on_each_pair's_order": {"agree": 6, "disagree": 0}, "mean_difference": -3.3, "mean_absolute_difference_as_percent_of_the_mean_size": 0.7, "mean_absolute_difference_in_changes_between_members_as_percent_of_their_mean_size": 2.4}, "CCSD(T) against ωB97M-V": {"on_each_member's_sign": {"agree": 4, "disagree": 0}, "on_each_pair's_order": {"agree": 6, "disagree": 0}, "mean_difference": -4.5, "mean_absolute_difference_as_percent_of_the_mean_size": 1.2, "mean_absolute_difference_in_changes_between_members_as_percent_of_their_mean_size": 5.4}}}, {"quantity": "the length of the bond that breaks, in Å", "methods_and_checks": ["Relaxed in PBE0-D3(BJ), in the DFT code. On 33 measured gas-phase bond lengths, PBE0-D3(BJ) is off by a mean of 0.009 Å (0.5%), and passes the marks that were set beforehand."], "members": [{"member": "SiMe2(OH)2 (X = Me)", "PBE0-D3(BJ)": 1.856}, {"member": "SiF2(OH)2 (X = F)", "PBE0-D3(BJ)": 1.582}, {"member": "SiCl2(OH)2 (X = Cl)", "PBE0-D3(BJ)": 2.042}, {"member": "Si(NMe2)2(OH)2 (X = NMe2, dimethylamido)", "PBE0-D3(BJ)": 1.701}]}]}